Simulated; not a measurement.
{"formula": "Y3Mg3Ir2Pd", "space_group": "P-62m", "property": "electric field gradients and quadrupole couplings", "method": {"name": "r²SCAN", "program": "our DFT code", "known_error": "These runs use's own PAW data, which differ from the ground state's."}, "notes": ["The gradients are for atoms at rest. Vzz is the tensor's principal value of largest size. A coupling is the size of eQVzz/h, for the isotope's tabulated quadrupole moment Q (Stone, IAEA, INDC(NDS)-0833, 2021).", "Spin–orbit coupling is left out, which can move the gradients at and beside Ir. In our tests it moved some heavy elements' by next to nothing, and Bi's in Bi₂Se₃ by over half."], "caution": "Some of these results are doubtful; see the notes after them.", "structure": {"cell": {"a": 7.364, "c": 3.981}, "sites": [["Y", "3f", 0.4168, 0, 0], ["Mg", "3g", 0.752, 0, 0.5], ["Ir", "2d", "1/3", "2/3", 0.5], ["Pd", "1a", 0, 0, 0]], "relaxed_in": "r²SCAN", "starting_structure": "a calculated one from the Open Quantum Materials Database"}, "values": {"sites": {"Y": {"Vzz_1e21_V_per_m2": 4.73, "asymmetry": 0.42}, "Mg": {"Vzz_1e21_V_per_m2": -0.72, "asymmetry": 0.23, "isotope": "25Mg", "quadrupole_coupling_size_MHz": 3.46, "highest_NQR_line_MHz": 1.03}, "Ir": {"Vzz_1e21_V_per_m2": 16.9, "asymmetry": 0.0, "Vzz_axis": "along c", "isotope": "191Ir", "quadrupole_coupling_size_MHz": 334, "highest_NQR_line_MHz": 167}, "Pd": {"Vzz_1e21_V_per_m2": 2.43, "asymmetry": 0.0, "isotope": "105Pd", "quadrupole_coupling_size_MHz": 38.7, "highest_NQR_line_MHz": 11.6}}}, "ground_state": {"method": "r²SCAN", "program": "our DFT code", "energy_above_hull_meV_per_atom": 0, "magnetic_order": "none"}, "notes_on_the_results": {"notes": ["By Löwdin's projections in our DFT code, Ir's d orbitals hold 8.39 electrons, and dxy + dx²−y² − (dxz + dyz)/2 − dz² is +0.03, with z along the axis of Vzz. These counts move charge from anions to cations, so they compare only between sites with like neighbours, and to about 0.03 electron. A positive imbalance makes Vzz more positive, but uneven p orbitals, which aren't counted, often outweigh it.", "The gradient at Pd is what is left of large parts that cancel. In our repeats of gradients over 0.3 × 10²¹ V/m² that passed our other checks, our DFT code's and VASP's sizes differed by over a quarter at 3 of 36 sites of Pd.", "The gradient at Ir is less sure than the known error says.", "At Y, Mg and Pd, a coarser mesh of k-points may change the gradient by up to a quarter, or by 0.04 × 10²¹ V/m² where it is small."]}, "run_times": {"this_property": ["Our DFT code, r²SCAN single point with electric field gradients (9 atoms, 2,541 k-points): 65 s on 4 vCPUs (Intel Xeon).", "Our DFT code, r²SCAN single point with electric field gradients on a coarser k-mesh as a check (9 atoms, 1,296 k-points): 59 s on 4 vCPUs (Intel Xeon).", "Our DFT code, r²SCAN single point (9 atoms, 637 k-points): 32 s on 4 vCPUs (AMD EPYC).", "Together these used 10 vCPU-minutes."]}}